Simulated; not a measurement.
{"formula": "SrIrPdGa2", "space_group": "P4/nmm", "property": "optical response and colour of a metal", "method": {"name": "r²SCAN", "program": "dft", "known_error": "In our tests on 21 metals, its reflectance near 633 nm missed the measured one by 4 percentage points in the median, but by 19 to 28 in copper, TiN and AuAl₂, and in an earlier test by 38 in VN."}, "notes": ["The spectrum is that of independent particles, without local fields or spin–orbit coupling. The free electrons' damping isn't calculated, but taken as 0.1 eV. The transitions between bands are smeared by 0.1 eV, and their lifetimes, which would smooth peaks and dips, are left out.", "A reflectance is a flat surface's at normal incidence, and the colour is that of its mirror reflection in daylight. They and ε are means over polarisations. The film is free-standing and has that mean ε, and the sunlight is AM1.5G. The sphere is far smaller than the wavelength, and a value for a range is a mean over photon energy.", "The lowest plasmon is taken as the first energy at which ε₁ rises through zero with an ε₂ under 2, or under 5 if that zero is sharp. The strongest peak of energy loss can lie far higher. Over 8 eV ε₁ often grazes zero, so the plasmon can be many eV wide, and another zero could have counted. Its energy hasn't been tested against measurement."], "values": {"unscreened_plasma_energy_of_free_electrons_eV": 4.38, "least_unscreened_plasma_energy_over_polarisations_eV": 3.51, "polarisation_of_plasmon_and_onset": "across c", "lowest_plasmon_eV": 12.61, "interband_onset_eV": null, "reflectance_percent": {"450 nm": 53, "550 nm": 58, "633 nm": 60, "650 nm": 61}, "permittivity_at_633_nm": {"ε1": -6.8, "ε2": 16}, "interband_ε2": {"0.5 eV": 85, "0.75 eV": 42, "1 eV": 33, "1.25 eV": 24, "1.5 eV": 22, "2 eV": 15, "3 eV": 9.4, "5 eV": 4.4}, "plasmonic_quality_−ε1/ε2_at_633_nm": 0.43, "colour_CIELAB": {"L*": 81, "a*": 1, "b*": 5, "C*": 5}, "sunlight_absorbed_by_an_opaque_piece_percent": 36, "daylight_through_a_10_nm_film_percent": 30, "width_of_hyperbolic_range_eV": 0.0, "absorption_of_a_small_sphere_in_water_um2_per_um3": {"400 to 700 nm": 22, "700 to 1350 nm": 5.7}, "mean_interband_ε2_from_800_to_2500_nm": 38}, "structure": {"origin_choice": 2, "cell": {"a": 4.375, "c": 10.136}, "sites": [["Sr", "2c", 0.25, 0.25, 0.2505], ["Ir", "2c", 0.25, 0.25, 0.6275], ["Pd", "2a", 0.75, 0.25, 0], ["Ga", "2b", 0.75, 0.25, 0.5], ["Ga", "2c", 0.25, 0.25, 0.8726]], "relaxed_in": "r²SCAN", "starting_structure": "a calculated one from the Open Quantum Materials Database"}, "ground_state": {"method": "r²SCAN", "program": "dft", "energy_above_hull_meV_per_atom": 19, "magnetic_order": "none"}, "notes_on_the_results": {"notes": ["The free electrons' plasma energy is 4.38 eV (4.8 across c and 3.5 along c). The plasmon is given for light polarised across c, where the crystal conducts best. That polarisation's ε₁ first rises through zero at 5.45 eV, but with an ε₂ of 3.4 that is too damped to count as a plasmon. With such a loss a zero counts only if its width is under a fifth of its energy, and this one's width is more than that energy. The lowest zero that is sharp, or has little loss, is the plasmon at 12.61 eV.", "For light polarised across c, the ε₂ of the transitions between bands is already over 1 at 0.3 eV, the lowest energy that is looked at, so no onset is given. A clear window, in which it stays under 1 just above the plasmon, is looked for only where the plasmon lies under 5 eV.", "At 633 nm, depending on the polarisation, it reflects 58% across c and 63% along c, a contrast of 5 points.", "The absorption of a small sphere of it in water has no strong, clear peak between 0.5 and 5 eV, but rises to 80 μm² per μm³ by 5 eV. The sphere's plasmon needs ε₁ near −3.5 and a small ε₂.", "From 4.28 eV to 5.18 eV, ε₁ is negative for one polarisation and positive for another, and that is the widest of several such stretches. But to count as hyperbolic it has to be larger in size than ε₂ in both, and no such range is 0.05 eV wide. Within that stretch it comes nearest at 4.76 eV, where ε is −1.0 + 4.0i across c and 0.57 + 5.2i along c."]}, "run_times": {"this_property": ["r²SCAN single point with independent-particle optics (10 atoms, 294 k-points, 147-point k-mesh for the optics, 163 bands, k·p interpolation between the k-points): 96 s on 4 vCPUs (AMD EPYC)."]}}